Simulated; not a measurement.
{"formula": "MnZr4S8", "space_group": "R-3m", "property": "electric field gradients and quadrupole couplings", "method": {"name": "r²SCAN", "program": "dft", "known_error": "In our tests on 74 crystals, none a known magnet or with a U, 83 quadrupole couplings lay typically 10% from the measured ones, but small ones can be far off, and in four salts with nearly degenerate d orbitals Fe's Mössbauer splittings were mostly 1.6 to 3 times too large."}, "notes": ["The gradients are for atoms at rest. Vzz is the tensor's principal value of largest size. A coupling is the size of eQVzz/h, for the isotope's tabulated quadrupole moment Q (Stone, IAEA, INDC(NDS)-0833, 2021). A site's number counts its element's sites in the structure's order.", "The remaining notes are on the crystal's structure and ground state.", "Without a U, r²SCAN can turn an insulating sulfide or selenide with moments into a metal, as r²SCAN did GaV₄S₈ in our tests, though most such metals had no gap in HSE06 either.", "r²SCAN can give a metal moments that are too large, or that the real one lacks, and can choose the wrong order."], "caution": "Some of these results are doubtful; see the notes after them.", "structure": {"cell": {"a": 7.28, "c": 18.226}, "sites": [["Mn", "3a", 0, 0, 0], ["Zr", "3b", 0, 0, 0.5], ["Zr", "9d", 0.5, 0, 0.5], ["S", "6c", 0, 0, 0.2467], ["S", "18h", 0.1663, 0.8337, 0.0833]], "relaxed_in": "r²SCAN", "starting_structure": "a calculated one from the Alexandria database"}, "values": {"sites": {"Mn": {"Vzz_1e21_V_per_m2": 0.46, "asymmetry": 0.32, "Vzz_axis": "along c", "isotope": "55Mn", "quadrupole_coupling_size_MHz": 3.71, "highest_NQR_line_MHz": 1.09}, "Zr1": {"Vzz_1e21_V_per_m2": -1.47, "asymmetry": 0.06, "isotope": "91Zr", "quadrupole_coupling_size_MHz": 6.23, "highest_NQR_line_MHz": 1.87}, "Zr2": {"Vzz_1e21_V_per_m2": -2.51, "asymmetry": 0.43, "isotope": "91Zr", "quadrupole_coupling_size_MHz": 10.7, "highest_NQR_line_MHz": 3.1}, "S1": {"Vzz_1e21_V_per_m2": -0.07, "asymmetry": 0.88, "isotope": "33S", "quadrupole_coupling_size_MHz": 0.122, "highest_NQR_line_MHz": 0.069}, "S2": {"Vzz_1e21_V_per_m2": 2.67, "asymmetry": 0.09, "isotope": "33S", "quadrupole_coupling_size_MHz": 4.47, "highest_NQR_line_MHz": 2.24}}}, "ground_state": {"method": "r²SCAN", "program": "dft", "energy_above_hull_meV_per_atom": 26, "magnetic_order": "antiferromagnetic"}, "notes_on_the_results": {"notes": ["At Mn, a coarser mesh of k-points changes the gradient by 6%.", "By Löwdin's projections, Mn's d orbitals hold 5.41 electrons, and dxy + dx²−y² − (dxz + dyz)/2 − dz² is +0.02, with z along the axis of Vzz. These counts move charge from anions to cations, so they compare only between sites with like neighbours, and to about 0.03 electron. A positive imbalance makes Vzz more positive, but uneven p orbitals, which aren't counted, often outweigh it.", "At Zr1, Zr2, S1 and S2, a coarser mesh of k-points may change the gradient by up to a quarter, or by 0.04 × 10²¹ V/m² where it is small.", "The gradients are those of the magnetic state, whose order, uneven filling of the orbitals or slight distortion can give a site a gradient or an asymmetry that the structure's symmetry forbids. Where it makes a site's atoms differ, the largest is given. Vzz runs from −2.51 to −2.37 at Zr2. An NQR line leaves out the hyperfine field of that order, which would split it.", "Where the asymmetry is near 1, Vzz's sign and axis say little."]}, "run_times": {"this_property": ["r²SCAN single point with electric field gradients, 2 runs (26 atoms, spin-polarised): 42 s (96 k-points) and 94 s (192 k-points) on 16 vCPUs (Intel Xeon).", "r²SCAN single point (26 atoms, 192 k-points, spin-polarised): 99 s on 16 vCPUs (Intel Xeon).", "Together these used 63 vCPU-minutes."]}}